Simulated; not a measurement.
{"formula": "K3InV2O8", "space_group": "P-3m1", "property": "spin–orbit splittings at the band edges", "method": {"name": "r²SCAN with spin–orbit coupling", "program": "dft", "known_error": "In our tests on 11 semiconductors with no atom heavier than tellurium, r²SCAN's split-off energies were typically 5% under the measured ones (in Carrier and Wei, arXiv:cond-mat/0403409), while its gaps are usually too narrow, and its spin splittings have had only one test against measurement (Sakano et al., arXiv:1205.3005)."}, "notes": ["The bands, and so the gap, were made self-consistent with spin–orbit coupling, with no atom moved.", "The crystal has an inversion, which with time reversal keeps every level twofold, so no band's spins are split.", "The remaining notes are on the crystal's structure and ground state.", "In a chromate or an alkali metal's vanadate, the gap in r²SCAN can be too wide, as four were by 15 to 23% in our tests."], "structure": {"cell": {"a": 5.795, "c": 7.442}, "sites": [["K", "1a", 0, 0, 0], ["K", "2d", "1/3", "2/3", 0.3191], ["In", "1b", 0, 0, 0.5], ["V", "2d", "1/3", "2/3", 0.7545], ["O", "2d", "1/3", "2/3", 0.9753], ["O", "6i", 0.1715, 0.8285, 0.6733]], "relaxed_in": "r²SCAN", "starting_structure": "a calculated one, made by putting other elements into a structure from the Materials Project or the Crystallography Open Database and relaxing it with the learned potential PET-OMat"}, "values": {"r²SCAN_gap_without_the_coupling_eV": 3.89, "r²SCAN_gap_with_the_coupling_eV": 3.89, "valence_top_at": "M", "conduction_bottom_at": "M", "valence_spin_splitting_meV": 0, "valence_spin_splitting_coefficient_α_eV_Å": 0, "conduction_spin_splitting_meV": 0, "conduction_spin_splitting_coefficient_α_eV_Å": 0}, "ground_state": {"method": "r²SCAN", "program": "dft", "energy_above_hull_meV_per_atom": 0, "magnetic_order": "none"}, "notes_on_the_results": {"notes": ["Without the coupling, neither edge is a threefold level that lies clear of the other bands, so no split-off energy is given."]}, "run_times": {"this_property": ["r²SCAN+SOC single point with band energies (14 atoms, 48 k-points, with a search for the band edges over many further k-points): 9 s on 16 vCPUs (AMD EPYC)."]}}